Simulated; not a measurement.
{"formula": "Ca2GaN", "space_group": "P2_1/m", "property": "electric field gradients and quadrupole couplings", "method": {"name": "r²SCAN", "program": "dft", "known_error": "In our tests on 74 crystals, 83 quadrupole couplings of various elements lay typically 10% from the measured ones, and within 25% four times in five, though small ones can be far off."}, "caution": "Some of these results are doubtful; see the notes after them.", "structure": {"cell": {"a": 6.197, "b": 3.615, "c": 8.204, "beta": 106.52}, "sites": [["Ca", "2e", 0.1384, 0.25, 0.1621], ["Ca", "2e", 0.3533, 0.25, 0.8467], ["Ga", "2e", 0.8578, 0.25, 0.4941], ["N", "2e", 0.7471, 0.25, 0.9887]], "relaxed_in": "r²SCAN", "starting_structure": "a calculated one from the Alexandria database"}, "values": {"sites": null}, "ground_state": {"method": "r²SCAN", "program": "dft", "energy_above_hull_meV_per_atom": 101, "magnetic_order": "none"}, "notes_on_the_results": {"notes": ["The gradients are for atoms at rest. Vzz is the tensor's principal value of largest size, in 10²¹ V/m², and η its asymmetry. C_Q is the size of eQVzz/h, for ⁶⁹Ga, which has spin 3/2 and Q = +171 mb (Stone, IAEA, INDC(NDS)-0833, 2021). A site's number counts its element's sites in the structure's order. None is given as a value, since a gradient at Ga didn't settle.", "The gradient at Ga didn't settle, since its Vzz of about +1.81 changes by 0.63 on a coarser mesh of k-points.", "Vzz at other sites: Ca1 +1.89, Ca2 +1.58, N +1.59.", "At another element's site that isn't called unsure, a coarser mesh of k-points may change the gradient by up to a quarter, or by 0.04 × 10²¹ V/m² where it is small.", "The remaining notes are on the crystal's structure and ground state.", "Another structure of this formula, one built by analogy with a form of Ca₂InN, in space group Cmcm, lies 45 meV per atom below the crystal."]}, "run_times": {"this_property": ["r²SCAN single point with electric field gradients, 2 runs (8 atoms): 18 s (1,056 k-points) and 45 s (2,240 k-points) on 16 vCPUs (Intel Xeon)."]}}